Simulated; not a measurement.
{"formula": "FeCo2Ge2", "space_group": "Pmma", "property": "magnetic moments under pressure", "method": {"name": "r²SCAN, from cells of slightly less and more volume with the shape and atoms relaxed, at 0 K", "program": "dft", "known_error": "In our tests of r²SCAN on three strongly magnetic metals, the net moment's fall with pressure was within 12% of the measured one in two of them, but three times too small in YFe₂, and in 29 crystals whose d ln m/d ln V was 1 or more, another meta-GGA found no magnetic order in half, and typically differed by a factor of two in the rest."}, "notes": ["The remaining notes are on the crystal's structure and ground state.", "r²SCAN puts the magnetic metals Cr, Fe and Co too low in energy beside many of their compounds, so one that has been made can seem unstable, most of all where that element is among its competing phases.", "r²SCAN can give a metal moments that are too large, or that the real one lacks, and can choose the wrong order."], "caution": "Some of these results are doubtful; see the notes after them.", "structure": {"cell": {"a": 4.974, "b": 3.788, "c": 6.719}, "sites": [["Fe", "2a", 0, 0, 0], ["Co", "2d", 0, 0.5, 0.5], ["Co", "2f", 0.25, 0.5, 0.165], ["Ge", "2e", 0.25, 0, 0.3828], ["Ge", "2f", 0.25, 0.5, 0.8044]], "relaxed_in": "r²SCAN", "starting_structure": "a calculated one from the Alexandria database"}, "values": {"log_moment_slope_with_log_volume": 2.11, "hydrostatic_bulk_modulus_GPa": 164}, "ground_state": {"method": "r²SCAN", "program": "dft", "energy_above_hull_meV_per_atom": 110, "magnetic_order": "ferromagnetic", "kind_of_order_is_decided_in_this_method": false}, "notes_on_the_results": {"notes": ["With 2% less and more volume (steps of 0.02 in ln V), and the shape and atoms relaxed, in the same magnetic order, the pressure changes by +3.56 and −3.01 GPa, which is a bulk modulus of 164 GPa. Each 1% of volume changes a by 0.31%, b by 0.33% and c by 0.36%.", "The integral of the spin density's size, which is 0.88 μB per atom, changes by −3.31% when squeezed and by +5.14% when stretched, so d ln m/d ln V is 2.11. The net moment changes by −0.118 and +0.200 μB per formula unit.", "Its elastic constants didn't settle whether the structure is mechanically stable, and these results are for it with its symmetry kept.", "The remaining notes are on the crystal's structure and ground state.", "The magnetic order is undecided, since the lowest states are too close to rank with confidence."]}, "run_times": {"this_property": ["r²SCAN relaxation in a fixed cell, 8 runs (10 atoms, 700 k-points, spin-polarised): from 39 s (3 steps) to 52 s (4 steps) on 16 vCPUs (AMD EPYC), summing to 5.7 min."]}}